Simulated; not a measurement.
{"series": "Responses to fields and strains: Fluorite oxides with 4 Y on cation sites and 2 anion vacancies, in a cell of 32 formula units, stress-free", "what_changes": "the host", "about": "These values are gathered from the members' own records, and the series may have further members that aren't given here. A pair of members is compared in the methods that have both. The methods disagree on it if two put it in opposite orders, each by more than any stated margin, and it's otherwise too close to tell if one is within that margin. Signs are counted likewise. A percentage is null where the mean size is within the margin. Agreement between methods doesn't show that they're right.", "quantities": [{"quantity": "the polar phase's mean static permittivity", "methods_and_checks": ["DFT, for one domain at 0 K, from structures that the learned potential PET-MAD proposed. Each functional has its own relaxations. Against measurements, the static permittivity of stress-free cells in r²SCAN+rVV10 had errors of −31 to +145% (8 values) in HfO2 and its alloys and −11 to +27% (6 values) in ZrO2 and its alloys."], "members": [{"member": "Hf0.5Zr0.5O2", "r²SCAN+rVV10": 24.2, "r²SCAN": 24.7, "PBEsol": 25.9, "LDA": 25.1, "HSE06": 24.2}, {"member": "HfO2", "r²SCAN+rVV10": 22.0, "r²SCAN": 22.2, "PBEsol": 23.6, "LDA": 22.7, "HSE06": 21.8}, {"member": "ZrO2", "note": "Its own record lists a doubt. Of two searches for the stress-free polar phase, before any neutral vacancy was added, the less distorted cell was kept, which lay 15% of the way to another phase or variant. The other, at 28%, was 20 meV per formula unit lower in r²SCAN+rVV10.", "r²SCAN+rVV10": 25.8, "r²SCAN": 26.1, "PBEsol": 26.8, "LDA": 28.2, "HSE06": 25.0}, {"member": "Hf0.75Zr0.25O2", "r²SCAN+rVV10": 22.8, "r²SCAN": 23.3, "PBEsol": 24.5, "LDA": 23.4, "HSE06": 22.7}, {"member": "Hf0.25Zr0.75O2", "note": "Its own record lists a doubt. Of two searches for the stress-free polar phase, before any neutral vacancy was added, the less distorted cell was kept, which lay 18% of the way to another phase or variant. The other, at 44%, was 23 meV per formula unit lower in r²SCAN+rVV10.", "r²SCAN+rVV10": 25.2, "r²SCAN": 25.6, "PBEsol": 26.5, "LDA": 26.2, "HSE06": 24.5}], "agreement": {"margin": 0.2, "all methods": {"on_each_member's_sign": {"agree": 5, "disagree": 0}, "on_each_pair's_order": {"agree": 10, "disagree": 0}}, "r²SCAN against r²SCAN+rVV10": {"on_each_member's_sign": {"agree": 5, "disagree": 0}, "on_each_pair's_order": {"agree": 10, "disagree": 0}, "mean_difference": 0.38, "mean_absolute_difference_as_percent_of_the_mean_size": 1.6, "mean_absolute_difference_in_changes_between_members_as_percent_of_their_mean_size": 8.0}, "PBEsol against r²SCAN+rVV10": {"on_each_member's_sign": {"agree": 5, "disagree": 0}, "on_each_pair's_order": {"agree": 10, "disagree": 0}, "mean_difference": 1.46, "mean_absolute_difference_as_percent_of_the_mean_size": 6.1, "mean_absolute_difference_in_changes_between_members_as_percent_of_their_mean_size": 18.0}, "LDA against r²SCAN+rVV10": {"on_each_member's_sign": {"agree": 5, "disagree": 0}, "on_each_pair's_order": {"agree": 10, "disagree": 0}, "mean_difference": 1.12, "mean_absolute_difference_as_percent_of_the_mean_size": 4.7, "mean_absolute_difference_in_changes_between_members_as_percent_of_their_mean_size": 39.0}, "HSE06 against r²SCAN+rVV10": {"on_each_member's_sign": {"agree": 5, "disagree": 0}, "on_each_pair's_order": {"agree": 10, "disagree": 0}, "mean_difference": -0.36, "mean_absolute_difference_as_percent_of_the_mean_size": 1.5, "mean_absolute_difference_in_changes_between_members_as_percent_of_their_mean_size": 22.0}}}, {"quantity": "the polar phase's e33, in C/m²", "methods_and_checks": ["DFT, for one domain at 0 K, from structures that the learned potential PET-MAD proposed. Each functional has its own relaxations. Signs are for an axis along the polarisation, as counted from the fluorite structure. This quantity wasn't checked against measurements in HfO2 or ZrO2."], "members": [{"member": "Hf0.5Zr0.5O2", "r²SCAN": -0.53, "PBEsol": -0.59, "LDA": -0.75, "HSE06": -0.42}, {"member": "HfO2", "r²SCAN": -0.67, "PBEsol": -0.61, "LDA": -0.77, "HSE06": -0.58}, {"member": "ZrO2", "note": "Its own record lists a doubt. Of two searches for the stress-free polar phase, before any neutral vacancy was added, the less distorted cell was kept, which lay 15% of the way to another phase or variant. The other, at 28%, was 20 meV per formula unit lower in r²SCAN+rVV10.", "r²SCAN": -0.84, "PBEsol": -0.97, "LDA": -0.96}, {"member": "Hf0.75Zr0.25O2", "r²SCAN": -0.62, "PBEsol": -0.62, "LDA": -0.81, "HSE06": -0.53}, {"member": "Hf0.25Zr0.75O2", "note": "Its own record lists a doubt. Of two searches for the stress-free polar phase, before any neutral vacancy was added, the less distorted cell was kept, which lay 18% of the way to another phase or variant. The other, at 44%, was 23 meV per formula unit lower in r²SCAN+rVV10.", "r²SCAN": -0.76, "PBEsol": -0.83, "LDA": -0.8, "HSE06": -0.69}]}, {"quantity": "the polar phase's d33 with its plane clamped, in pm/V", "methods_and_checks": ["DFT, for one domain at 0 K, from structures that the learned potential PET-MAD proposed. Each functional has its own relaxations. Signs are for an axis along the polarisation, as counted from the fluorite structure. This quantity wasn't checked against measurements in HfO2 or ZrO2."], "members": [{"member": "Hf0.5Zr0.5O2", "r²SCAN": -1.22, "PBEsol": -1.41, "LDA": -1.76, "HSE06": -0.87}, {"member": "HfO2", "r²SCAN": -1.61, "PBEsol": -1.3, "LDA": -1.76, "HSE06": -1.3}, {"member": "ZrO2", "note": "Its own record lists a doubt. Of two searches for the stress-free polar phase, before any neutral vacancy was added, the less distorted cell was kept, which lay 15% of the way to another phase or variant. The other, at 28%, was 20 meV per formula unit lower in r²SCAN+rVV10.", "r²SCAN": -2.22, "PBEsol": -2.66, "LDA": -2.46, "HSE06": -1.89}, {"member": "Hf0.75Zr0.25O2", "r²SCAN": -1.46, "PBEsol": -1.44, "LDA": -1.92, "HSE06": -1.16}, {"member": "Hf0.25Zr0.75O2", "note": "Its own record lists a doubt. Of two searches for the stress-free polar phase, before any neutral vacancy was added, the less distorted cell was kept, which lay 18% of the way to another phase or variant. The other, at 44%, was 23 meV per formula unit lower in r²SCAN+rVV10.", "r²SCAN": -2.01, "PBEsol": -2.26, "LDA": -2.02, "HSE06": -1.78}]}, {"quantity": "the tetragonal phase's mean static permittivity", "methods_and_checks": ["DFT, for one domain at 0 K, from structures that the learned potential PET-MAD proposed. Each functional has its own relaxations. Against measurements, the static permittivity of stress-free cells in r²SCAN+rVV10 had errors of −31 to +145% (8 values) in HfO2 and its alloys and −11 to +27% (6 values) in ZrO2 and its alloys."], "members": [{"member": "Hf0.5Zr0.5O2", "note": "In r²SCAN, PBEsol and HSE06 the tetragonal cell has distorted with the cell's own period, and only 71 to 76% of the Hf and Zr that could have eight bonds keep them. That can halve its permittivity.", "r²SCAN+rVV10": 32.8, "r²SCAN": 37.4, "PBEsol": 35.4, "LDA": 31.0, "HSE06": 33.9}, {"member": "HfO2", "note": "In every method the tetragonal cell has distorted with the cell's own period, and only 52 to 71% of the Hf and Zr that could have eight bonds keep them. That can halve its permittivity. In r²SCAN+rVV10 the tetragonal cell would deform if it were wholly free, so its permittivity is only that of a held cell. The other methods weren't tested for that.", "PBEsol": 30.1, "LDA": 31.5, "HSE06": 28.2}, {"member": "ZrO2", "r²SCAN+rVV10": 34.8, "r²SCAN": 35.4, "PBEsol": 38.8, "LDA": 32.2, "HSE06": 33.8}, {"member": "Hf0.75Zr0.25O2", "note": "In r²SCAN the tetragonal cell has distorted with the cell's own period, and only 38% of the Hf and Zr that could have eight bonds keep them. That can halve its permittivity. The other methods are in a less distorted form.", "r²SCAN+rVV10": 35.6, "r²SCAN": 29.9, "PBEsol": 37.3, "LDA": 32.5, "HSE06": 36.5}, {"member": "Hf0.25Zr0.75O2", "note": "In r²SCAN+rVV10, r²SCAN, PBEsol and HSE06 the tetragonal cell has distorted with the cell's own period, and only 67 to 76% of the Hf and Zr that could have eight bonds keep them. That can halve its permittivity.", "r²SCAN+rVV10": 33.0, "r²SCAN": 34.8, "PBEsol": 35.3, "LDA": 32.6, "HSE06": 34.4}]}, {"quantity": "the monoclinic phase's mean static permittivity", "methods_and_checks": ["DFT, for one domain at 0 K, from structures that the learned potential PET-MAD proposed. Each functional has its own relaxations. Against measurements, the static permittivity of stress-free cells in r²SCAN+rVV10 had errors of −31 to +145% (8 values) in HfO2 and its alloys and −11 to +27% (6 values) in ZrO2 and its alloys."], "members": [{"member": "Hf0.5Zr0.5O2", "r²SCAN+rVV10": 18.1, "r²SCAN": 18.5, "PBEsol": 19.0, "LDA": 18.0, "HSE06": 17.8}, {"member": "HfO2", "r²SCAN+rVV10": 17.1, "r²SCAN": 17.5, "PBEsol": 18.0, "LDA": 17.2, "HSE06": 16.8}, {"member": "ZrO2", "r²SCAN+rVV10": 19.3, "r²SCAN": 19.8, "PBEsol": 20.2, "LDA": 19.0, "HSE06": 19.0}, {"member": "Hf0.75Zr0.25O2", "r²SCAN+rVV10": 17.6, "r²SCAN": 18.0, "PBEsol": 18.5, "LDA": 17.6, "HSE06": 17.3}, {"member": "Hf0.25Zr0.75O2", "r²SCAN+rVV10": 18.7, "r²SCAN": 19.1, "PBEsol": 19.6, "LDA": 18.5, "HSE06": 18.4}], "agreement": {"margin": 0.2, "all methods": {"on_each_member's_sign": {"agree": 5, "disagree": 0}, "on_each_pair's_order": {"agree": 10, "disagree": 0}}, "r²SCAN against r²SCAN+rVV10": {"on_each_member's_sign": {"agree": 5, "disagree": 0}, "on_each_pair's_order": {"agree": 10, "disagree": 0}, "mean_difference": 0.42, "mean_absolute_difference_as_percent_of_the_mean_size": 2.3, "mean_absolute_difference_in_changes_between_members_as_percent_of_their_mean_size": 3.6}, "PBEsol against r²SCAN+rVV10": {"on_each_member's_sign": {"agree": 5, "disagree": 0}, "on_each_pair's_order": {"agree": 10, "disagree": 0}, "mean_difference": 0.9, "mean_absolute_difference_as_percent_of_the_mean_size": 5.0, "mean_absolute_difference_in_changes_between_members_as_percent_of_their_mean_size": 0.0}, "LDA against r²SCAN+rVV10": {"on_each_member's_sign": {"agree": 5, "disagree": 0}, "on_each_pair's_order": {"agree": 10, "disagree": 0}, "mean_difference": -0.1, "mean_absolute_difference_as_percent_of_the_mean_size": 0.8, "mean_absolute_difference_in_changes_between_members_as_percent_of_their_mean_size": 18.2}, "HSE06 against r²SCAN+rVV10": {"on_each_member's_sign": {"agree": 5, "disagree": 0}, "on_each_pair's_order": {"agree": 10, "disagree": 0}, "mean_difference": -0.3, "mean_absolute_difference_as_percent_of_the_mean_size": 1.7, "mean_absolute_difference_in_changes_between_members_as_percent_of_their_mean_size": 0.0}}}]}